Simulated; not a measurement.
{"material": "amorphous La₅₄Hf₄₆ oxynitride with 15% N", "nominal_atomic_percent": {"Hf": 17.63, "La": 20.7, "N": 9.25, "O": 52.42}, "how_its_cells_were_made": "The learned potential PET-MAD-S 1.6 cooled 6 melts of about 100 atoms (starting temperature 4400 to 4500 K) at 97 to 99 K/ps, with its pressure corrected to DFT's, to 45% of their starting temperature, and then to 300 K in a few ps. VASP, in r²SCAN+rVV10 without spin, then relaxed each glass's atoms and volume at 0 K. Springs kept the hot anions from pairing. So fast a quench leaves more disorder than a real glass has, and the composition may really crystallise or unmix.", "cell": "Number 6 of 6. One cell's values scatter about the glass's.", "atoms_in_the_cell": {"Hf": 18, "La": 20, "N": 10, "O": 51}, "structure": {"method": "A learned potential's quench, last relaxed in r²SCAN+rVV10 by our DFT code.", "cubic_cell_side_angstrom": 11.447, "positions_angstrom": {"Hf": [[1.05, 11.17, 9.56], [2.17, 10.87, 1.51], [7.09, 0.87, 11.44], [3.24, 7.95, 10.65], [8.33, 6.69, 9.63], [4.47, 10.88, 9.11], [10.88, 11.07, 6.89], [1.14, 7.33, 1.59], [10.47, 6.06, 6.89], [3.35, 2.11, 11.03], [5.32, 9.98, 6.19], [8.07, 3.15, 2.29], [1.5, 6.34, 4.56], [9.96, 9.89, 0.56], [7.57, 6.89, 2.3], [6.19, 8.52, 11.33], [10.08, 4.94, 3.76], [7.51, 10.24, 2.53]], "La": [[8.08, 0.7, 5.65], [4.58, 4.66, 4.16], [4.17, 8.31, 3.27], [0.31, 2.83, 6.25], [10.64, 4.61, 0.38], [2.03, 3.61, 2.12], [8.12, 8.25, 5.77], [2.08, 4.79, 9.24], [8.57, 2.81, 8.88], [2.22, 8.43, 7.01], [10.85, 1.33, 2.99], [7.58, 4.22, 5.74], [5.32, 6.72, 7.9], [5.61, 4.71, 11.31], [11.33, 7.8, 9.69], [10.99, 9.24, 3.94], [2.53, 0.26, 4.83], [4.47, 2.68, 7.42], [8.28, 10.35, 9.01], [4.94, 1.45, 2.65]], "N": [[8.69, 5.16, 2.21], [9.12, 7.31, 7.76], [4.15, 3.62, 9.75], [7.64, 10.26, 0.42], [4.78, 6.98, 11.39], [10.02, 5.59, 9.99], [2.51, 1.37, 1.39], [2.91, 0.6, 9.76], [9.31, 3.14, 4.1], [10.95, 8.36, 1.37]], "O": [[10.68, 0.92, 5.3], [6.54, 3.28, 3.67], [1.02, 10.21, 5.97], [0.98, 10.93, 3.07], [0.67, 6.48, 7.93], [0.63, 0.92, 7.95], [6.17, 8.72, 2.02], [3.25, 6.9, 8.87], [5.85, 8.01, 5.93], [9.38, 8.69, 10.47], [7.12, 2.44, 7.08], [0.23, 5.6, 2.5], [9.82, 4.1, 7.21], [2.29, 3.48, 7.31], [9.55, 10.69, 2.45], [9.1, 6.02, 5.13], [0.25, 10.89, 11.43], [7.16, 10.32, 6.94], [1.56, 3.52, 11.22], [4.45, 0.23, 7.08], [2.55, 8.78, 1.05], [7.52, 6.92, 0.27], [6.0, 6.32, 3.32], [4.54, 9.59, 10.69], [3.6, 9.59, 5.18], [1.15, 2.44, 4.01], [1.54, 6.67, 11.14], [7.35, 3.0, 0.31], [8.73, 1.0, 10.29], [4.3, 3.65, 1.72], [4.44, 9.2, 7.89], [6.24, 0.19, 9.56], [7.0, 5.28, 9.16], [0.2, 4.93, 5.22], [5.11, 1.31, 0.26], [3.98, 2.21, 4.69], [1.96, 9.38, 9.38], [1.59, 8.07, 3.46], [9.93, 2.68, 1.39], [7.33, 0.94, 2.16], [9.23, 0.74, 7.61], [8.45, 8.42, 3.3], [2.81, 5.8, 3.04], [0.04, 7.47, 5.53], [9.54, 10.05, 5.69], [3.03, 6.62, 5.69], [6.45, 10.63, 4.31], [10.93, 10.03, 8.64], [6.82, 8.25, 9.4], [3.72, 10.72, 2.76], [5.4, 4.74, 6.41]]}}, "density": {"method": "The volume that VASP's r²SCAN+rVV10 gave after the learned potential's quench.", "known_error": "It was 4% from the measured density (root mean square) in 45 oxide glasses and dense films.", "g_per_cm3": 7.69}, "thermal_conductivity": {"method": "Calculated by the harmonic theory of Allen and Feldman, in r²SCAN+rVV10 without spin, by our plane-wave PAW DFT code. That relaxed the cell's atoms again at its volume, to 0.003 eV/Å, and found its force constants by perturbation theory, at 500 eV and Γ. They were interpolated to 4×4×4 wavevectors, with the long-ranged forces of the Born charges. A mode's diffusivity sums its couplings to the others by the heat flux, and we gave that sum's delta function a Gaussian's standard deviation of 0.92 meV, which is four spacings of the lower half of the modes. The modes have Bose–Einstein statistics, and the structure is frozen at every temperature. Anharmonicity, the long free paths of sound waves, any electrons' heat and a film's interfaces are left out.", "known_error": "It usually reads low, and it failed its check on films. For about 55 bulk oxide glasses at room temperature, it gave a median 0.8 of the measured value, and 0.65 to 1.1 for eight in ten. About a quarter of those were measured as diffusivities, which we multiplied by our own heat capacities. For 19 oxide and nitride films the median was 0.8 too, but that range was 0.5 to 1.6, and it predicted the changes between one laboratory's films no better than assuming none. In–Zn and In–Ga–Zn oxides read 0.45 to 0.75, and no oxide of Hf or Zr could be checked. Other temperatures are nearly unchecked, and the cold values can be much lower still, as Si₃N₄'s was at 100 K.", "at_300_k_w_per_m_k": 0.73, "along_x_y_and_z_at_300_k_w_per_m_k": [0.747, 0.678, 0.766], "by_temperature_w_per_m_k": {"100 K": 0.406, "150 K": 0.536, "200 K": 0.627, "250 K": 0.688, "300 K": 0.73, "400 K": 0.78, "500 K": 0.807, "600 K": 0.822}}, "dielectric_response": {"method": "Perturbation theory in r²SCAN+rVV10 by our DFT code, on a shifted 2×2×2 mesh, with the ions' part from the harmonic modes at Γ. One soft mode can dominate that part in a cell.", "known_error": "These weren't themselves checked against measurements. In 356 oxide cells both constants were a median 2% above those of a method in VASP, whose static constant erred by about 25% against measured oxides. That one was 1.6 to 1.8 times too high for five of nine films with much La or Zr, and only 0.4 to 0.6 of the four highest measured constants, those of Nb₂O₅, SrTa₂O₆, LaLuO₃ and a bismuth borate.", "electronic_dielectric_constant": 4.76, "static_dielectric_constant": 26.7, "mean_born_charges_e": {"Hf": 4.62, "La": 4.18, "N": -3.17, "O": -2.65}}, "run_times": ["r²SCAN+rVV10 relaxation, perturbation theory with a field and Allen–Feldman sums in our DFT code (99 atoms): 913 s on 16 vCPUs (AMD EPYC)."]}